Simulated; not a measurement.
{"formula": "CaMg11Pd", "space_group": "C2/m", "property": "relaxed structure and formation energy", "method": {"name": "r²SCAN", "program": "dft", "known_error": "On alloys and other crystals with few anions or none in our tests, it missed measured formation enthalpies by 0.05 eV per atom and volumes by 1.5% on average. Its competing phases and elements may have used one too. Put on one zero, their energies agreed within 0.13 meV per atom in nine of ten, but about one magnetic run in fifty ended in another state."}, "notes": ["A learned potential took the relaxation's first steps, and DFT finished it. No distortion of lower symmetry was looked for, except any that an order of spins or orbitals brings, so the crystal may be unstable against one.", "The hull is built from a list of measured and predicted phases of these elements, in the same method. Most of those were relaxed by a learned potential and then loosely by DFT, which in a few left the potential's cell as it was.", "In our tests the cohesive energies of 22 transition metals missed by 0.4 eV per atom on average, and a compound carries its elements' errors in proportion.", "The states at the Fermi level are averaged over about 0.1 eV.", "A label such as Mg1 counts that element's sites, in the structure's order.", "The formation energy is relative to fcc Ca, hcp Mg and fcc Pd (ferromagnetic in r²SCAN, unlike the real metal; the moments lower that metal by about 10 meV per Pd atom).", "Our list of phases has no other structure of this formula, so none was compared."], "structure": {"cell": {"a": 5.725, "b": 14.419, "c": 7.665, "beta": 110.66}, "sites": [["Ca", "2a", 0, 0, 0], ["Mg", "2c", 0, 0, 0.5], ["Mg", "4e", 0.25, 0.25, 0], ["Mg", "8j", 0.0962, 0.396, 0.2229], ["Mg", "8j", 0.1889, 0.1696, 0.3611], ["Pd", "2d", 0, 0.5, 0.5]], "relaxed_in": "r²SCAN", "before_relaxation": {"source": "a calculated one from the Alexandria database", "space_group": "C2/m", "cell": {"a": 5.675, "b": 14.503, "c": 7.74, "beta": 109.9}, "sites": [["Ca", "2a", 0, 0, 0], ["Mg", "2c", 0, 0, 0.5], ["Mg", "4e", 0.25, 0.25, 0], ["Mg", "8j", 0.0957, 0.3963, 0.2223], ["Mg", "8j", 0.1858, 0.1704, 0.361], ["Pd", "2d", 0, 0.5, 0.5]]}}, "values": {"formation_energy_eV_per_atom": -0.138, "energy_above_hull_meV_per_atom": 25, "cohesive_energy_eV_per_atom": 2.06, "band_gap_eV": 0.0, "states_at_fermi_level_per_eV_per_atom": 0.54, "unenhanced_sommerfeld_coefficient_mJ_per_K2_per_mol_of_atoms": 1.27, "density_g_per_cm3": 2.32, "volume_Å3_per_atom": 22.77, "magnetic_order": "none", "dimensions_of_bonding": 3, "is_polar": false, "nearest_neighbours_Å": {"Mg–Pd": 2.81, "Mg–Mg": 2.86, "Ca–Mg": 3.56}, "neighbours": {"Ca": "18 Mg at 3.56 to 3.88 Å and 2 Pd at 3.89 Å", "Mg1": "2 Pd at 2.86 Å, 8 Mg (4 at 2.94 and 4 at 3.02 Å) and 2 Ca at 3.83 Å [icosahedron]", "Mg2": "10 Mg at 2.86 to 3.23 Å and 2 Ca at 3.88 Å [icosahedron]", "Mg3": "1 Pd at 2.81 Å, 9 Mg at 2.94 to 3.42 Å and 2 Ca at 3.56 and 3.65 Å [distorted icosahedron]", "Mg4": "1 Pd at 2.99 Å, 12 Mg at 3.02 to 3.68 Å and 1 Ca at 3.56 Å", "Pd": "10 Mg (4 at 2.81, 2 at 2.86 and 4 at 2.99 Å) and 2 Ca at 3.89 Å [icosahedron]"}, "lowest_mixture_of_other_formulas": [{"formula": "Mg", "share_of_atoms": 0.407}, {"formula": "Mg26Pd7", "space_group": "Fm-3", "share_of_atoms": 0.363, "formation_energy_eV_per_atom": -0.366, "structure_is_by_analogy": true}, {"formula": "CaMg2", "space_group": "P6_3/mmc", "share_of_atoms": 0.231, "formation_energy_eV_per_atom": -0.131, "structure_is_from": "the Materials Project"}], "energy_above_that_mixture_meV_per_atom": 25}, "notes_on_the_results": {"notes": ["The relaxed crystal is itself among the listed phases, one from Alexandria.", "No moments survive from a start with parallel spins."]}, "run_times": {"relaxation_and_ground_state": ["The learned potential PET-MAD, first guess at the structure, which DFT may not use (13 atoms): 14 s on 4 vCPUs (AMD EPYC).", "r²SCAN single point, 2 runs (13 atoms): 18 s (120 k-points, light settings) and 21 s (36 k-points, spin-polarised) on 4 vCPUs (AMD EPYC).", "r²SCAN single point, 2 runs (13 atoms): 12 s (120 k-points, spin-polarised, light settings) and 17 s (375 k-points) on 16 vCPUs (AMD EPYC).", "r²SCAN relaxation, 2 runs (13 atoms, 4 steps): 13 s (160 k-points) and 27 s (375 k-points) on 16 vCPUs.", "r²SCAN single point with band energies (13 atoms, 192 k-points, bands at 243 k-points): 20 s on 16 vCPUs (AMD EPYC).", "Together these used 27 vCPU-minutes."]}}